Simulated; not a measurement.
{"formula": "Tb2Te4O11", "space_group": "C2/c", "property": "phonon spectrum", "method": {"name": "harmonic phonons by finite displacements in r²SCAN", "program": "Our DFT code for the forces and phonopy 4.13 for the interpolation, with our own scripts for the force constants and sums", "known_error": "In our tests of r²SCAN on insulators without moments, the highest optical frequency at Γ, without any longitudinal shift, was typically 1.3% from the measured one (91 crystals) and the entropy at 298 K 1.2% (62), with nine in ten within about 6 and 4%, but one soft polar mode was 30% too low."}, "notes": ["The force constants are from frozen waves at 6 distinct wavevectors, on a superlattice that is at least 10 Å across.", "The LO–TO splitting is from Born charges and ε∞ found by perturbation theory in our DFT code with r²SCAN.", "The optical frequencies at Γ are without the shift of the longitudinal modes.", "The sums over the modes are given whether or not the crystal survives to each temperature, and leave out anharmonicity and thermal expansion.", "The sums also lack the part of the 4f electrons that are held in the core.", "An instability between the calculated wavevectors could be missed, as could a weak one to a uniform strain.", "The Debye temperature is that of a Debye spectrum with the same mean frequency, and can lie far from the usual one, which rests on the sound waves.", "The dispersion's lines are in the reciprocal axes of the conventional cell, and run from Γ up to the wave that doubles the primitive cell. A point with * is interpolated, which is least sure for the lowest branches, and can make a real mode imaginary. At ζ = 0 the longitudinal modes have their shift for that direction. Only the lowest and the highest modes are listed, and … stands for the rest.", "Wavevectors q are in the reciprocal axes of the conventional cell.", "Our tests of these vibrations against measurement had no crystal with a partly filled 4f shell in the core.", "The values leave out spin–orbit coupling.", "The remaining notes are on the crystal's structure and ground state.", "Tb is calculated as trivalent, with its 4f electrons held in the core, so their moment and levels are left out. Its PAW file is pslibrary's, regenerated with an added f projector that was set by agreement with VASP.", "Tb's filled 4f level can really lie above the anions' bands, and narrow the gap greatly.", "The gap in r²SCAN is usually too narrow, unless a real 4f level lies inside it.", "The ground state's values with spin–orbit coupling are our DFT code's without it, plus the changes that VASP finds in r²SCAN, since our DFT code can't add it with our PAW files that hold 4f electrons in the core."], "structure": {"cell": {"a": 12.424, "b": 5.141, "c": 16.164, "beta": 105.66}, "sites": [["Tb", "8f", 0.1183, 0.2478, 0.0365], ["Te", "8f", 0.1208, 0.2213, 0.6987], ["Te", "8f", 0.1291, 0.2192, 0.3743], ["O", "4e", 0, 0.6516, 0.25], ["O", "8f", 0.0239, 0.0836, 0.5961], ["O", "8f", 0.0707, 0.3884, 0.4551], ["O", "8f", 0.1466, 0.4447, 0.1676], ["O", "8f", 0.2079, 0.0444, 0.9461], ["O", "8f", 0.2468, 0.0642, 0.6261]], "relaxed_in": "r²SCAN", "starting_structure": "a measured one from the Crystallography Open Database"}, "values": {"has_imaginary_modes": false, "highest_frequency_cm-1": 817, "optical_frequencies_at_gamma_cm-1": [40, 40, 58, 60, 72, 80, 83, 92, 95, 100, 104, 105, 114, 118, 118, 119, 119, 124, 132, 135, 135, 141, 151, 153, 156, 159, 162, 162, 168, 168, 172, 173, 178, 183, 187, 189, 191, 202, 204, 208, 212, 224, 234, 237, 237, 240, 252, 259, 267, 284, 289, 293, 297, 299, 305, 311, 317, 321, 322, 352, 363, 364, 368, 372, 372, 373, 385, 388, 391, 415, 418, 419, 424, 439, 440, 467, 467, 559, 583, 613, 615, 619, 630, 664, 669, 682, 685, 686, 698, 699, 700, 743, 757, 758, 773, 774, 785, 788, 791], "highest_longitudinal_frequency_at_gamma_cm-1": 817, "frequencies_at_zone_boundary_cm-1": {"q = (0, 0, 1/2)": [24, 24, 26, 26, 38, 38, 72, 72, 83, 83, 98, 98, 102, 102, 112, 112, 117, 117, 119, 119, 127, 127, 135, 135, 145, 145, 157, 157, 160, 160, 166, 166, 172, 172, 181, 181, 185, 185, 188, 188, 204, 204, 213, 213, 228, 228, 238, 238, 247, 247, 263, 263, 291, 291, 296, 296, 308, 308, 314, 314, 332, 332, 364, 364, 367, 367, 373, 373, 384, 384, 390, 390, 416, 416, 426, 426, 439, 439, 467, 467, 583, 583, 616, 616, 628, 628, 669, 669, 683, 683, 698, 698, 700, 700, 757, 757, 771, 771, 786, 786, 791, 791], "q = (1, 0, 0)": [49, 52, 60, 63, 71, 72, 75, 79, 86, 87, 96, 100, 101, 103, 105, 108, 115, 120, 122, 123, 125, 125, 132, 138, 138, 140, 145, 149, 153, 154, 162, 162, 164, 165, 167, 170, 171, 178, 189, 197, 206, 209, 211, 218, 238, 243, 246, 246, 259, 262, 265, 271, 272, 277, 289, 295, 296, 308, 328, 330, 332, 336, 348, 351, 357, 364, 378, 387, 398, 400, 400, 401, 408, 409, 426, 430, 454, 458, 458, 462, 553, 558, 626, 627, 642, 642, 652, 655, 682, 688, 689, 722, 730, 742, 754, 757, 773, 773, 774, 775, 780, 782], "q = (1, 0, 1/2)": [49, 49, 65, 65, 72, 72, 77, 77, 82, 82, 97, 97, 104, 104, 110, 110, 115, 115, 121, 121, 126, 126, 134, 134, 142, 142, 148, 148, 156, 156, 157, 157, 162, 162, 169, 169, 181, 181, 189, 189, 208, 208, 215, 215, 239, 239, 247, 247, 259, 259, 268, 268, 276, 276, 291, 291, 303, 303, 330, 330, 334, 334, 349, 349, 359, 359, 384, 384, 399, 399, 401, 401, 408, 408, 428, 428, 456, 456, 460, 460, 556, 556, 626, 626, 642, 642, 654, 654, 683, 683, 704, 704, 738, 738, 763, 763, 767, 767, 775, 775, 782, 782], "q = (1/2, 1/2, 0)": [51, 56, 65, 66, 75, 76, 79, 87, 90, 91, 97, 101, 103, 106, 109, 110, 111, 113, 123, 123, 125, 126, 131, 133, 136, 138, 146, 146, 156, 157, 159, 166, 171, 173, 179, 181, 184, 188, 194, 197, 201, 213, 219, 221, 221, 232, 242, 243, 250, 251, 268, 269, 272, 277, 278, 279, 302, 303, 305, 311, 323, 328, 344, 364, 368, 368, 373, 379, 382, 383, 386, 391, 410, 410, 424, 425, 442, 446, 447, 456, 559, 561, 621, 637, 638, 644, 648, 661, 665, 667, 676, 692, 725, 746, 752, 757, 759, 766, 793, 795, 803, 807], "q = (1/2, 1/2, 1/2)": [52, 57, 62, 70, 70, 77, 79, 86, 91, 95, 97, 100, 101, 108, 109, 109, 114, 117, 117, 121, 125, 125, 130, 135, 138, 139, 144, 149, 152, 158, 159, 167, 171, 176, 176, 182, 182, 187, 194, 198, 200, 212, 221, 221, 222, 230, 242, 242, 250, 252, 268, 269, 270, 273, 278, 290, 293, 303, 307, 318, 321, 325, 344, 364, 366, 371, 372, 380, 381, 383, 386, 391, 409, 412, 424, 425, 442, 445, 447, 456, 558, 561, 621, 636, 639, 642, 652, 660, 662, 668, 676, 692, 725, 747, 752, 756, 760, 765, 793, 797, 802, 806]}, "dispersion_cm-1": {"(ζ, 0, 0)": {"ζ = 0": [0, 0, 0, 40, 40, 58, 60, 79, 80, 83, 92, 95, 100, 104, 112, 114, 118, "…", 773, 774, 785, 788, 791], "ζ = 1/2*": [32, 32, 44, 53, 55, 63, 73, 79, 83, 86, 93, 94, 102, 102, 109, 110, "…", 774, 775, 780, 786, 786], "ζ = 1": [49, 52, 60, 63, 71, 72, 75, 79, 86, 87, 96, 100, 101, 103, 105, "…", 773, 773, 774, 775, 780, 782]}, "(0, ζ, 0)": {"ζ = 0": [0, 0, 0, 40, 40, 58, 60, 72, 80, 83, 92, 95, 100, 104, 105, 114, 118, 118, "…", 774, 777, 788, 791, 817], "ζ = 1/2*": [50, 58, 59, 70, 72, 77, 84, 85, 88, 92, 95, 100, 105, 106, 109, "…", 766, 793, 795, 803, 807], "ζ = 1": [49, 52, 60, 63, 71, 72, 75, 79, 86, 87, 96, 100, 101, 103, 105, "…", 773, 773, 774, 775, 780, 782]}, "(0, 0, ζ)": {"ζ = 0": [0, 0, 0, 40, 40, 58, 60, 80, 83, 84, 92, 95, 100, 104, 112, 114, 118, "…", 773, 785, 788, 789, 791], "ζ = 1/4*": [13, 13, 20, 35, 36, 52, 65, 79, 81, 84, 95, 97, 100, 104, 111, "…", 773, 785, 788, 790, 791], "ζ = 1/2": [24, 24, 26, 26, 38, 38, 72, 72, 83, 83, 98, 98, 102, 102, 112, 112, 117, 117, 119, 119, 127, 127, 135, 135, 145, 145, 157, 157, 160, 160, "…", 700, 700, 757, 757, 771, 771, 786, 786, 791, 791]}}, "density_of_states": {"bin_width_cm-1": 50, "percent_of_modes": [2, 10, 15, 12, 8, 8, 7, 8, 6, 2, 0, 2, 4, 6, 2, 7, 1]}, "mean_frequency_cm-1": 328, "mean_frequency_by_element_cm-1": {"Tb": 135, "Te": 185, "O": 414}, "debye_temperature_of_the_mean_frequency_K": 628, "widest_gap_cm-1": 81, "branch_groups": [{"branches": 80, "range_cm-1": [0, 472], "kinetic_energy_percent": {"O": 57, "Te": 28, "Tb": 15}}, {"branches": 22, "range_cm-1": [553, 817], "kinetic_energy_percent": {"O": 92}}], "zero_point_energy_meV_per_atom": 60.9, "vibrational_free_energy_meV_per_atom": {"50 K": 61, "100 K": 58, "200 K": 46, "298 K": 26, "600 K": -72, "1000 K": -259}, "vibrational_entropy_J_per_K_mol_atoms": {"50 K": 2.2, "100 K": 6.9, "200 K": 16.0, "298 K": 23.2, "600 K": 38.4, "1000 K": 50.6}, "isochoric_heat_capacity_J_per_K_mol_atoms": {"50 K": 4.3, "100 K": 9.8, "200 K": 16.3, "298 K": 19.7, "600 K": 23.2, "1000 K": 24.3}, "isochoric_specific_heat_at_298_K_J_per_g_K": 0.333, "mean_on_site_force_constant_N_per_m": {"Tb": 214, "Te": 467, "O": 204}, "rms_displacement_along_one_axis_at_298_K_Å": {"Tb": 0.077, "Te": 0.081, "O": 0.1}, "rms_displacement_along_one_axis_at_0_K_Å": {"Tb": 0.032, "Te": 0.034, "O": 0.06}, "rms_displacement_by_axis_at_298_K_Å": {"Tb": {"a": 0.069, "b": 0.076, "c": 0.082}, "Te": {"a": 0.081, "b": 0.081, "c": 0.08}, "O": {"a": 0.093, "b": 0.098, "c": 0.104}}}, "ground_state": {"method": "r²SCAN", "program": "our DFT code", "energy_above_hull_meV_per_atom": 0, "magnetic_order_without_4f_moments": "none"}, "notes_on_the_results": {"notes": ["The zone's boundary is listed only where a wave doubles the cell. The softest mode there has 51% of its kinetic energy on Te, 32% on Tb and 17% on O."]}, "run_times": {"this_property": ["Our DFT code, r²SCAN single point, 233 runs: from 18 s (34 atoms, 40 k-points) to 2.3 min (68 atoms, 20 k-points) on 16 vCPUs, summing to 3.8 h.", "Our DFT code, r²SCAN DFPT permittivity and Born charges with their ground state (34 atoms, 25 k-points, 192-point k-mesh for the field's response in a reduced basis): 18 min on 16 vCPUs (Intel Xeon).", "phonopy, phonon spectrum and thermal properties from given force constants (34 atoms): 13 s on 4 vCPUs (AMD EPYC).", "phonopy, phonon density of states from given force constants (34 atoms): 5 s on 4 vCPUs (AMD EPYC).", "phonopy, phonon dispersion from given force constants (34 atoms): 2 s on 4 vCPUs (AMD EPYC).", "Together these used 65 vCPU-hours."]}}